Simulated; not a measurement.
{"formula": "Ta2Cr3B4", "space_group": "P2_1/c", "property": "magnetic ground state among collinear orders", "method": {"name": "r²SCAN", "program": "dft", "known_error": "On metals of V to Ni other than oxides and halides in our tests, it told rightly whether a magnet has a net moment or is an antiferromagnet in 82 of 96, made strong magnets' net moments 14% too large on average, and gave moments to 13 of 22 that have no magnetic order. Its competing phases and elements may have used any of our builds. Put on one zero, their energies agreed within 0.13 meV per atom in nine of ten, but about one magnetic run in fifty ended in another state."}, "notes": ["The values leave out spin–orbit coupling."], "structure": {"cell": {"a": 5.763, "b": 5.775, "c": 5.622, "beta": 108.16}, "sites": [["Ta", "4e", 0.3047, 0.1715, 0.4241], ["Cr", "2a", 0, 0, 0], ["Cr", "4e", 0.2489, 0.6798, 0.2512], ["B", "4e", 0.0006, 0.1145, 0.6167], ["B", "4e", 0.4261, 0.5351, 0.6231]], "relaxed_in": "r²SCAN", "starting_structure": "a calculated one from the Alexandria database"}, "values": {"magnetic_order": "none", "kind_of_order_is_decided_in_this_method": true, "net_moment_μB_per_formula_unit": 0.0}, "ground_state": {"method": "r²SCAN", "program": "dft", "energy_above_hull_meV_per_atom": 0}, "notes_on_the_results": {"notes": ["No lower state came from starting with parallel or opposed spins. The first, coarse run had moments, which died in the relaxation."]}}